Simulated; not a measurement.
{"formula": "K2ZrGe2O7", "space_group": "C2/c", "property": "point defect", "of": {"defect": "Ba on K's site"}, "method": {"name": "HSE06 supercell at one k-point, with the atoms held where r²SCAN left them after a search in PBEsol, and corrected for its size", "program": "VASP 6.6.1, with our DFT code for the band gap and the permittivities, and pydefect 0.10.1 for the correction"}, "notes": ["Charges from +1 to −1 were calculated, in a supercell of 72 atoms whose images lie 9.7 Å apart. There, at one mean-value k-point, away from Γ, VASP relaxed twelve defect structures with PBEsol, and then, with r²SCAN, the best at each charge that the defect held. A relaxation stops, often at its first step in the second functional, once it is predicted to gain under 4 meV more in the first or 8 meV in the second, and that gain is counted. One that runs out of steps may have up to 50 meV left. The size correction (after Kumagai and Oba) uses a static permittivity of 10.4 to 13.9 by axis.", "This Ba has its usual valence at a charge of +1, so at −1 the last electrons may be trapped on the host's atoms beside it. Only the nearest neighbours are listed, so longer bonds may be left out.", "The remaining notes are on the crystal's structure and ground state.", "The gap in r²SCAN is typically 20 to 30% too narrow, by our tests."], "caution": "Some of these results are doubtful; see the notes after them.", "values": {"host_band_gap_eV": 5.94, "stable_charges": null, "transition_levels": [{"charges": "+1/-1", "above_valence_band_eV": null, "below_conduction_band_eV": null}]}, "structure": {"cell": {"a": 9.992, "b": 5.56, "c": 12.964, "beta": 105.21}, "sites": [["K", "8f", 0.1502, 0.2088, 0.6795], ["Zr", "4c", 0.25, 0.25, 0], ["Ge", "8f", 0.0363, 0.2811, 0.3781], ["O", "4e", 0, 0.1391, 0.25], ["O", "8f", 0.1221, 0.4488, 0.8716], ["O", "8f", 0.1268, 0.3404, 0.1022], ["O", "8f", 0.1319, 0.0599, 0.4587]], "relaxed_in": "r²SCAN", "starting_structure": "a measured one from the Crystallography Open Database"}, "ground_state": {"method": "r²SCAN", "program": "our DFT code", "energy_above_hull_meV_per_atom": 0, "magnetic_order": "none"}, "notes_on_the_results": {"notes": ["VASP then ran HSE06 on three of the defect's structures and on the perfect cell, with the atoms held. Those are the states that were stable in r²SCAN or might become so, and the hybrid hasn't tested any other charge. The valence-band top is the perfect cell's highest level, moved by r²SCAN's step from its k-point to the true top, and the gap of 5.9 eV is HSE06's by our DFT code.", "As the Fermi level rises through the gap, the defect's charge seems to go from +1 to −1. (+1/−1) isn't settled: at a charge of 0, the study in r²SCAN, with self-interaction taken out, traps its electron, and the hybrid binds it less than that study does, and by under 0.6 eV if at all, on a structure from that study. Whatever that state's energy, the charges +1 and −1 cross 5.01 eV above the valence-band top and 0.93 eV below the conduction-band bottom, so the donor level is at least that deep. The charge of −1 may not be stable at all, since the state at a charge of 0 may lie lower.", "Counting from the valence-band top, the study from r²SCAN's energies, in the same gap, has (+1/0) at 4.74 eV; (0/−1) unsettled at 5.02 eV. That study's energy at a charge of 0 isn't plain r²SCAN's, whose self-interaction tends to spread a carrier. The trapped electron's energy is taken from its orbital, as calculated in the same structure without that carrier. Not all of that study's levels are settled.", "At a charge of +1, it has 9 O at 2.67 to 3.25 Å and 1 Ge at 3.31 Å, where K had 9 O at 2.69 to 3.28 Å and 1 Ge at 3.27 Å. At a charge of −1, it has 8 O at 2.69 to 3.14 Å and 1 Ge at 3.09 Å, where K had 9 O at 2.69 to 3.28 Å and 1 Ge at 3.27 Å (of which 1 O is now 4.41 Å away), and one O atom has moved 1.4 Å away from the defect's site.", "With self-interaction taken out, the study in r²SCAN traps an electron 1.20 eV from the conduction-band bottom, at a charge of 0. Methods can differ by half an eV or more on such a carrier, even on one structure.", "These further numbers aren't settled. A state at a charge of 0 isn't counted, since a carrier is bound less than in r²SCAN with its self-interaction taken out. If it is counted, then by HSE06's own states, at +1, 0 and −1, the metastable (+1/0) lies 0.50 eV below the conduction-band bottom.", "HSE06 often makes so wide a gap too narrow, by a few tenths of an eV or, in the widest, by over 2 eV, so levels may lie further from one edge or both than is given, and one just inside the true gap may be missed."], "on_the_method": {"known_error": "Twenty donors' levels were 0.13 eV from measured ones on average, but the eight deeper than 0.1 eV were 0.3 off and the worst 1.2."}}, "run_times": {"this_property": ["Our DFT code, r²SCAN single point (24 atoms, 32 k-points): 12 s on 4 vCPUs (AMD EPYC).", "Our DFT code, HSE06 single point with band energies (24 atoms, 15 k-points, bands at 2 k-points): 73 s on 16 vCPUs (Intel Xeon).", "Our DFT code, r²SCAN single point with band energies (24 atoms, 54 k-points, bands at 4 k-points): 30 s on 4 vCPUs (Intel Xeon).", "Our DFT code, r²SCAN DFPT Γ-point phonons, permittivity and Born charges with their ground state (24 atoms, 32 k-points, further k-points of its own for the field's response): 41 s on 16 vCPUs (AMD EPYC).", "pydefect, finite-size charge corrections, 21 runs: 2 to 4 s each on 4 vCPUs, summing to 52 s.", "Its runs, timed or not, include those on the perfect crystal, and the semilocal search for the defect's structures."]}}